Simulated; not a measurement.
{"formula": "La3NpO8", "space_group": "Cmcm", "property": "electric field gradients and quadrupole couplings", "method": {"name": "r²SCAN", "program": "dft", "known_error": "In our tests on 74 crystals, 83 quadrupole couplings of various elements lay typically 10% from the measured ones, and within 25% four times in five, though small ones can be far off."}, "notes": ["The gradients are for atoms at rest. Vzz is the tensor's principal value of largest size. A coupling is the size of eQVzz/h, for the isotope's tabulated quadrupole moment Q (Stone, IAEA, INDC(NDS)-0833, 2021). A site's number counts its element's sites in the structure's order. The gradients are calculated with harder PAW data than usual, which can change the gradients at elements other than Np by about a tenth.", "Spin–orbit coupling is left out, which can move the gradients at and beside Np. In our tests it moved some heavy elements' by next to nothing, and Bi's in Bi₂Se₃ by over half.", "The remaining notes are on the crystal's structure and ground state.", "Where empty 5f levels set the gap, that in r²SCAN can be far narrower than a hybrid functional's, and we haven't tested it against measurement.", "With spin–orbit coupling a gap in r²SCAN is usually too narrow, so it needn't be nearer the real one than the gap without."], "values": {"sites": {"La1": {"Vzz_1e21_V_per_m2": -9.41, "asymmetry": 0.07, "isotope": "139La", "quadrupole_coupling_size_MHz": 46.9, "highest_NQR_line_MHz": 10.0}, "La2": {"Vzz_1e21_V_per_m2": -19.6, "asymmetry": 0.45, "isotope": "139La", "quadrupole_coupling_size_MHz": 97.8, "highest_NQR_line_MHz": 20.5}, "Np": {"Vzz_1e21_V_per_m2": -10.5, "asymmetry": 0.3, "Vzz_axis": "along a (towards a neighbouring O)"}, "O1": {"Vzz_1e21_V_per_m2": 2.87, "asymmetry": 0.3, "isotope": "17O", "quadrupole_coupling_size_MHz": 1.78, "highest_NQR_line_MHz": 0.524}, "O2": {"Vzz_1e21_V_per_m2": 2.3, "asymmetry": 0.52, "isotope": "17O", "quadrupole_coupling_size_MHz": 1.43, "highest_NQR_line_MHz": 0.408}, "O3": {"Vzz_1e21_V_per_m2": 1.35, "asymmetry": 0.43, "isotope": "17O", "quadrupole_coupling_size_MHz": 0.838, "highest_NQR_line_MHz": 0.243}, "O4": {"Vzz_1e21_V_per_m2": 2.87, "asymmetry": 0.0, "isotope": "17O", "quadrupole_coupling_size_MHz": 1.78, "highest_NQR_line_MHz": 0.533}, "O5": {"Vzz_1e21_V_per_m2": 2.47, "asymmetry": 0.34, "isotope": "17O", "quadrupole_coupling_size_MHz": 1.53, "highest_NQR_line_MHz": 0.448}}}, "structure": {"cell": {"a": 8.875, "b": 12.499, "c": 6.471}, "sites": [["La", "4c", 0, 0.1024, 0.25], ["La", "8g", 0.2182, 0.3922, 0.25], ["Np", "4c", 0, 0.6842, 0.25], ["O", "4c", 0, 0.5245, 0.25], ["O", "4c", 0, 0.8428, 0.25], ["O", "8e", 0.1622, 0, 0], ["O", "8f", 0, 0.3076, 0.0564], ["O", "8g", 0.2295, 0.6947, 0.25]], "relaxed_in": "r²SCAN", "starting_structure": "a guess, made by putting other elements into another crystal's structure, and relaxing or resizing it with learned potentials"}, "ground_state": {"method": "r²SCAN", "program": "dft", "energy_above_hull_meV_per_atom": 29, "magnetic_order": "none"}, "run_times": {"this_property": ["r²SCAN single point with electric field gradients (24 atoms, 120 k-points, 800 eV cutoff): 31 s on 16 vCPUs (Intel Xeon)."]}}